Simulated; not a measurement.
{"material": "β-Al₀.₅In₀.₂₅Ga₁.₂₅O₃/β-Al₀.₇₅Ga₁.₂₅O₃ on β-Al₀.₂₅Ga₁.₇₅O₃(010)", "family": "junctions of β-Ga₂O₃'s alloys", "design": {"substrate": "beta-Al0.25Ga1.75O3", "face": "010", "first": "beta-Al0.5In0.25Ga1.25O3", "second": "beta-Al0.75Ga1.25O3"}, "junction": "β-Al₀.₅In₀.₂₅Ga₁.₂₅O₃/β-Al₀.₇₅Ga₁.₂₅O₃ on β-Al₀.₂₅Ga₁.₇₅O₃(010)", "structure": "β-gallia", "substrate": "β-Al₀.₂₅Ga₁.₇₅O₃", "face": "(010)", "method": {"program": "dft", "version": "0.2.0 for most permittivities and relaxations of superlattices", "settings": "PAW at 520 eV. Each layer is relaxed in r²SCAN as a strained bulk crystal. Its band edges are those of a dielectric-dependent hybrid, which is PBE0 with its share of exact exchange set once to the inverse of the layer's electronic permittivity in r²SCAN. r²SCAN adds the shifts from a finer k-mesh and from spin–orbit coupling. The potentials at the atoms of an r²SCAN superlattice line up the two layers, whose middles are held while the interfaces relax, and the barriers are the mean of its two interfaces'."}, "check_against_measurements": {"summary": "The barrier for electrons was compared with 10 measured junctions of β-(Al,Ga)₂O₃ on β-Ga₂O₃ (Bhuiyan et al., 2020, 2021 and 2023; Wakabayashi et al., 2018), each a valence offset from photoemission plus measured gaps, with up to 52% Al, which was rounded to eighths. Its mean error was 0.07 eV in a value and 0.12 eV in a change between two junctions, but nine of the ten come from one laboratory and are uncertain by 0.15 to 0.2 eV, and four are on (100), which isn't offered here since its calculated value depends by up to 0.2 eV on where the alloy's cell is cut. The barrier for holes, on which the type of alignment rests, failed its check, and the face's effect, alloys with In or more Al, other substrates and the gaps are unchecked.", "properties": {"barrier for electrons": {"bar": "met", "least_change_taken_as_resolved": "0.2 eV"}}, "failed": {"barrier for holes": "an error in a change of 0.133 eV, against a bar of 0.06 and 0.125 for predicting no change"}}, "warnings": "An alloy is one small ordered cell, the interfaces are undoped, and the atoms don't vibrate. Whether a layer could be grown, or would relax its strain, separate or take another structure, is untested.", "definitions": "The barrier for electrons is the second layer's conduction edge less the first's, and that for holes is the first's valence edge less the second's. Of the four methods, the last is the result, and the only one that the check against measurements speaks of. The substrate only sets the lattice in the plane. Strain is positive under tension, against a lattice that in an alloy is interpolated linearly between calculated ones.", "barriers_from_the_first_layer_into_the_second_eV": {"r²SCAN": {"electrons": 0.503, "holes": -0.008}, "HSE06": {"electrons": 0.513, "holes": 0.023}, "dielectric-dependent hybrid": {"electrons": 0.558, "holes": 0.096}, "that hybrid with spin–orbit coupling": {"electrons": 0.558, "holes": 0.095}}, "calculated_alignment": "between straddling and staggered, as one barrier is under 0.1 eV", "layers": [{"material": "β-Al₀.₅In₀.₂₅Ga₁.₂₅O₃", "is_an_ordered_model_of_an_alloy": true, "strains_along_the_cell_vectors_in_the_plane_percent": [-0.5, -1.02], "principal_strains_in_the_plane_percent": [-1.34, -0.37], "strain_along_the_growth_percent": 0.29, "mean_bonds_A": {"In–O": 2.126, "Ga–O": 1.99, "Al–O": 1.95, "Ga–O in tetrahedra": 1.84}, "electronic_permittivity_r2scan": 3.58, "share_of_exact_exchange": 0.279, "orbitals_of_the_edges_r2scan": {"valence": {"O 2p": 0.983, "Ga 3d": 0.01}, "conduction": {"O 2s": 0.297, "O 2p": 0.066, "In 5s": 0.132, "Ga 4s": 0.417, "Ga 4p": 0.006, "Al 3s": 0.076}}, "gap_eV": {"r²SCAN": 3.073, "HSE06": 4.176, "dielectric-dependent hybrid": 5.193, "that hybrid with spin–orbit coupling": 5.194}, "structure_before_relaxing_A": {"symbols": ["O", "O", "O", "O", "O", "O", "O", "O", "O", "O", "O", "O", "In", "Ga", "Al", "Al", "Ga", "Ga", "Ga", "Ga"], "cell": [[5.785, 0.0, 0.0], [-2.9179, 11.843862, 0.0], [0.0, 0.0, 3.069803]], "positions": [[0.154896, 1.954237, 0.0], [2.752158, 2.048988, 0.0], [0.039466, 5.874555, 0.0], [2.827633, 5.969306, 0.0], [0.114941, 9.794874, 0.0], [2.712203, 9.889625, 0.0], [4.286583, 0.047375, 1.534902], [1.573892, 3.872943, 1.534902], [4.171153, 3.967694, 1.534902], [-1.304054, 7.876168, 1.534902], [1.293208, 7.970919, 1.534902], [-1.419484, 11.796486, 1.534902], [2.976424, 4.026913, 0.0], [-0.109324, 7.816949, 0.0], [1.349626, 1.895018, 1.534902], [1.517474, 9.948844, 1.534902], [4.336464, 1.065948, 0.0], [-1.469364, 10.777914, 0.0], [-0.010414, 4.855983, 1.534902], [2.877514, 6.987878, 1.534902]]}, "structure_after_relaxing_A": {"symbols": ["O", "O", "O", "O", "O", "O", "O", "O", "O", "O", "O", "O", "In", "Ga", "Al", "Al", "Ga", "Ga", "Ga", "Ga"], "cell": [[5.785, 0.0, 0.0], [-2.9179, 11.843862, 0.0], [0.0, 0.0, 3.06286]], "positions": [[0.166501, 1.79591, 0.0], [2.662642, 1.873392, -0.0], [0.095559, 5.942788, 0.0], [2.864087, 6.143735, 0.0], [0.147391, 9.852671, 0.0], [2.654776, 9.911209, -0.0], [4.281964, -0.033539, 1.53143], [1.453389, 3.731628, 1.53143], [4.337313, 3.902423, 1.53143], [-1.253428, 7.962768, 1.53143], [1.307739, 8.093799, 1.53143], [-1.467453, 11.770828, 1.53143], [2.954155, 4.025405, -0.0], [-0.065443, 7.886602, 0.0], [1.286705, 1.766247, 1.53143], [1.49966, 9.991771, 1.53143], [4.305076, 0.985147, -0.0], [-1.495711, 10.758124, -0.0], [0.034602, 4.918531, 1.53143], [2.901472, 7.159181, 1.53143]]}}, {"material": "β-Al₀.₇₅Ga₁.₂₅O₃", "is_an_ordered_model_of_an_alloy": true, "strains_along_the_cell_vectors_in_the_plane_percent": [0.82, 0.93], "principal_strains_in_the_plane_percent": [0.81, 0.96], "strain_along_the_growth_percent": -1.03, "mean_bonds_A": {"Al–O": 1.939, "Ga–O": 1.992, "Ga–O in tetrahedra": 1.847}, "electronic_permittivity_r2scan": 3.46, "share_of_exact_exchange": 0.289, "orbitals_of_the_edges_r2scan": {"valence": {"O 2p": 0.985, "Ga 4p": 0.005}, "conduction": {"O 2s": 0.304, "O 2p": 0.053, "Al 3s": 0.129, "Ga 4s": 0.495, "Ga 4p": 0.016}}, "gap_eV": {"r²SCAN": 3.568, "HSE06": 4.713, "dielectric-dependent hybrid": 5.847, "that hybrid with spin–orbit coupling": 5.848}, "structure_before_relaxing_A": {"symbols": ["O", "O", "O", "O", "O", "O", "O", "O", "O", "O", "O", "O", "Al", "Al", "Al", "Ga", "Ga", "Ga", "Ga", "Ga"], "cell": [[5.785, 0.0, 0.0], [-2.9179, 11.843862, 0.0], [0.0, 0.0, 2.975213]], "positions": [[0.154896, 1.954237, 0.0], [2.752158, 2.048988, 0.0], [0.039466, 5.874555, 0.0], [2.827633, 5.969306, 0.0], [0.114941, 9.794874, 0.0], [2.712203, 9.889625, 0.0], [4.286583, 0.047375, 1.487607], [1.573892, 3.872943, 1.487607], [4.171153, 3.967694, 1.487607], [-1.304054, 7.876168, 1.487607], [1.293208, 7.970919, 1.487607], [-1.419484, 11.796486, 1.487607], [2.976424, 4.026913, 0.0], [-0.109324, 7.816949, 0.0], [1.349626, 1.895018, 1.487607], [1.517474, 9.948844, 1.487607], [4.336464, 1.065948, 0.0], [-1.469364, 10.777914, 0.0], [-0.010414, 4.855983, 1.487607], [2.877514, 6.987878, 1.487607]]}, "structure_after_relaxing_A": {"symbols": ["O", "O", "O", "O", "O", "O", "O", "O", "O", "O", "O", "O", "Al", "Al", "Al", "Ga", "Ga", "Ga", "Ga", "Ga"], "cell": [[5.785, 0.0, 0.0], [-2.9179, 11.843862, 0.0], [0.0, 0.0, 2.96015]], "positions": [[0.214861, 1.959592, -0.0], [2.740147, 2.099738, -0.0], [0.02911, 5.90892, -0.0], [2.821825, 5.890413, -0.0], [0.083096, 9.738866, -0.0], [2.730902, 9.892472, -0.0], [4.289339, 0.056645, 1.480075], [1.583098, 3.847667, 1.480075], [4.12092, 3.977496, 1.480075], [-1.268194, 7.814347, 1.480075], [1.261799, 7.938604, 1.480075], [-1.408638, 11.886371, 1.480075], [2.942292, 4.033036, -0.0], [-0.099669, 7.778063, -0.0], [1.387064, 1.915685, 1.480075], [1.494576, 9.956505, 1.480075], [4.355614, 1.136865, -0.0], [-1.458576, 10.804021, -0.0], [-0.027605, 4.828384, 1.480075], [2.879034, 6.974926, 1.480075]]}}], "superlattice": {"thicknesses_A": {"β-Al₀.₅In₀.₂₅Ga₁.₂₅O₃": 10.7, "β-Al₀.₇₅Ga₁.₂₅O₃": 10.4}, "atoms_held": [2, 5, 9, 12, 16, 19, 22, 25, 29, 32, 36, 39, 44, 47, 50, 53, 58, 61, 64, 67, 71, 74, 78, 81, 85, 88, 93, 96, 100, 103, 107, 110, 113, 116, 121, 124, 127, 130, 135, 138], "structure_before_relaxing_A": {"symbols": ["O", "O", "O", "O", "O", "O", "O", "O", "O", "O", "O", "O", "O", "O", "O", "O", "O", "O", "O", "O", "O", "O", "O", "O", "O", "O", "O", "O", "O", "O", "O", "O", "O", "O", "O", "O", "O", "O", "O", "O", "O", "O", "In", "In", "In", "In", "Ga", "Ga", "Ga", "Al", "Al", "Al", "Al", "Al", "Al", "Al", "Ga", "Ga", "Ga", "Ga", "Ga", "Ga", "Ga", "Ga", "Ga", "Ga", "Ga", "Ga", "Ga", "Ga", "O", "O", "O", "O", "O", "O", "O", "O", "O", "O", "O", "O", "O", "O", "O", "O", "O", "O", "O", "O", "O", "O", "O", "O", "O", "O", "O", "O", "O", "O", "O", "O", "O", "O", "O", "O", "O", "O", "O", "O", "O", "O", "Al", "Al", "Al", "Al", "Al", "Al", "Al", "Al", "Al", "Al", "Al", "Ga", "Ga", "Ga", "Ga", "Ga", "Ga", "Ga", "Ga", "Ga", "Ga", "Ga", "Ga", "Ga", "Ga", "Ga", "Ga", "Ga"], "cell": [[5.785, 0.0, 0.0], [-2.9179, 11.843862, 0.0], [0.0, 0.0, 21.080535]], "positions": [[0.166501, 1.79591, 0.0], [0.166501, 1.79591, 3.06286], [0.166501, 1.79591, 6.12572], [0.166501, 1.79591, 9.18858], [2.662642, 1.873392, 3.06286], [2.662642, 1.873392, 6.12572], [2.662642, 1.873392, 9.18858], [0.095559, 5.942788, 0.0], [0.095559, 5.942788, 3.06286], [0.095559, 5.942788, 6.12572], [0.095559, 5.942788, 9.18858], [2.864087, 6.143735, 3.06286], [2.864087, 6.143735, 6.12572], [2.864087, 6.143735, 9.18858], [0.147391, 9.852671, 0.0], [0.147391, 9.852671, 3.06286], [0.147391, 9.852671, 6.12572], [0.147391, 9.852671, 9.18858], [2.654776, 9.911209, 3.06286], [2.654776, 9.911209, 6.12572], [2.654776, 9.911209, 9.18858], [1.364064, 11.810323, 1.53143], [1.364064, 11.810323, 4.59429], [1.364064, 11.810323, 7.65715], [1.453389, 3.731628, 1.53143], [1.453389, 3.731628, 4.59429], [1.453389, 3.731628, 7.65715], [1.453389, 3.731628, 10.72001], [4.337313, 3.902423, 1.53143], [4.337313, 3.902423, 4.59429], [4.337313, 3.902423, 7.65715], [-1.253428, 7.962768, 1.53143], [-1.253428, 7.962768, 4.59429], [-1.253428, 7.962768, 7.65715], [-1.253428, 7.962768, 10.72001], [1.307739, 8.093799, 1.53143], [1.307739, 8.093799, 4.59429], [1.307739, 8.093799, 7.65715], [-1.467453, 11.770828, 1.53143], [-1.467453, 11.770828, 4.59429], [-1.467453, 11.770828, 7.65715], [-1.467453, 11.770828, 10.72001], [2.954155, 4.025405, 0.0], [2.954155, 4.025405, 3.06286], [2.954155, 4.025405, 6.12572], [2.954155, 4.025405, 9.18858], [-0.065443, 7.886602, 3.06286], [-0.065443, 7.886602, 6.12572], [-0.065443, 7.886602, 9.18858], [1.286705, 1.766247, 1.53143], [1.286705, 1.766247, 4.59429], [1.286705, 1.766247, 7.65715], [1.49966, 9.991771, 1.53143], [1.49966, 9.991771, 4.59429], [1.49966, 9.991771, 7.65715], [1.49966, 9.991771, 10.72001], [4.305076, 0.985147, 0.0], [4.305076, 0.985147, 3.06286], [4.305076, 0.985147, 6.12572], [4.305076, 0.985147, 9.18858], [-1.495711, 10.758124, 3.06286], [-1.495711, 10.758124, 6.12572], [-1.495711, 10.758124, 9.18858], [0.034602, 4.918531, 1.53143], [0.034602, 4.918531, 4.59429], [0.034602, 4.918531, 7.65715], [2.901472, 7.159181, 1.53143], [2.901472, 7.159181, 4.59429], [2.901472, 7.159181, 7.65715], [2.901472, 7.159181, 10.72001], [0.214861, 1.959592, 12.200085], [0.214861, 1.959592, 15.160235], [0.214861, 1.959592, 18.120385], [2.740147, 2.099738, 12.200085], [2.740147, 2.099738, 15.160235], [2.740147, 2.099738, 18.120385], [2.740147, 2.099738, 0.0], [0.02911, 5.90892, 12.200085], [0.02911, 5.90892, 15.160235], [0.02911, 5.90892, 18.120385], [2.821825, 5.890413, 12.200085], [2.821825, 5.890413, 15.160235], [2.821825, 5.890413, 18.120385], [2.821825, 5.890413, 0.0], [0.083096, 9.738866, 12.200085], [0.083096, 9.738866, 15.160235], [0.083096, 9.738866, 18.120385], [2.730902, 9.892472, 12.200085], [2.730902, 9.892472, 15.160235], [2.730902, 9.892472, 18.120385], [2.730902, 9.892472, 0.0], [4.289339, 0.056645, 10.72001], [4.289339, 0.056645, 13.68016], [4.289339, 0.056645, 16.64031], [4.289339, 0.056645, 19.60046], [1.583098, 3.847667, 13.68016], [1.583098, 3.847667, 16.64031], [1.583098, 3.847667, 19.60046], [4.12092, 3.977496, 10.72001], [4.12092, 3.977496, 13.68016], [4.12092, 3.977496, 16.64031], [4.12092, 3.977496, 19.60046], [-1.268194, 7.814347, 13.68016], [-1.268194, 7.814347, 16.64031], [-1.268194, 7.814347, 19.60046], [1.261799, 7.938604, 10.72001], [1.261799, 7.938604, 13.68016], [1.261799, 7.938604, 16.64031], [1.261799, 7.938604, 19.60046], [1.509262, 0.042509, 13.68016], [1.509262, 0.042509, 16.64031], [1.509262, 0.042509, 19.60046], [2.942292, 4.033036, 12.200085], [2.942292, 4.033036, 15.160235], [2.942292, 4.033036, 18.120385], [-0.099669, 7.778063, 12.200085], [-0.099669, 7.778063, 15.160235], [-0.099669, 7.778063, 18.120385], [-0.099669, 7.778063, 0.0], [1.387064, 1.915685, 10.72001], [1.387064, 1.915685, 13.68016], [1.387064, 1.915685, 16.64031], [1.387064, 1.915685, 19.60046], [1.494576, 9.956505, 13.68016], [1.494576, 9.956505, 16.64031], [1.494576, 9.956505, 19.60046], [4.355614, 1.136865, 12.200085], [4.355614, 1.136865, 15.160235], [4.355614, 1.136865, 18.120385], [-1.458576, 10.804021, 12.200085], [-1.458576, 10.804021, 15.160235], [-1.458576, 10.804021, 18.120385], [-1.458576, 10.804021, 0.0], [-0.027605, 4.828384, 10.72001], [-0.027605, 4.828384, 13.68016], [-0.027605, 4.828384, 16.64031], [-0.027605, 4.828384, 19.60046], [2.879034, 6.974926, 13.68016], [2.879034, 6.974926, 16.64031], [2.879034, 6.974926, 19.60046]]}, "structure_after_relaxing_A": {"symbols": ["O", "O", "O", "O", "O", "O", "O", "O", "O", "O", "O", "O", "O", "O", "O", "O", "O", "O", "O", "O", "O", "O", "O", "O", "O", "O", "O", "O", "O", "O", "O", "O", "O", "O", "O", "O", "O", "O", "O", "O", "O", "O", "In", "In", "In", "In", "Ga", "Ga", "Ga", "Al", "Al", "Al", "Al", "Al", "Al", "Al", "Ga", "Ga", "Ga", "Ga", "Ga", "Ga", "Ga", "Ga", "Ga", "Ga", "Ga", "Ga", "Ga", "Ga", "O", "O", "O", "O", "O", "O", "O", "O", "O", "O", "O", "O", "O", "O", "O", "O", "O", "O", "O", "O", "O", "O", "O", "O", "O", "O", "O", "O", "O", "O", "O", "O", "O", "O", "O", "O", "O", "O", "O", "O", "O", "O", "Al", "Al", "Al", "Al", "Al", "Al", "Al", "Al", "Al", "Al", "Al", "Ga", "Ga", "Ga", "Ga", "Ga", "Ga", "Ga", "Ga", "Ga", "Ga", "Ga", "Ga", "Ga", "Ga", "Ga", "Ga", "Ga"], "cell": [[5.785, 0.0, 0.0], [-2.9179, 11.843862, 0.0], [0.0, 0.0, 21.080535]], "positions": [[0.175177, 1.869597, 0.03344], [0.162723, 1.809656, 3.075946], [0.166501, 1.79591, 6.12572], [0.167048, 1.855813, 9.185312], [2.662376, 1.886412, 3.076507], [2.662642, 1.873392, 6.12572], [2.675511, 1.901601, 9.185187], [0.053037, 5.94783, 0.01131], [0.097328, 5.939945, 3.0699], [0.095559, 5.942788, 6.12572], [0.054593, 5.887799, 9.203916], [2.872853, 6.154897, 3.067779], [2.864087, 6.143735, 6.12572], [2.841997, 6.136243, 9.155798], [0.10969, 9.778945, 0.067858], [0.142024, 9.846911, 3.065017], [0.147391, 9.852671, 6.12572], [0.134671, 9.829618, 9.197144], [2.655645, 9.894943, 3.075553], [2.654776, 9.911209, 6.12572], [2.65293, 9.912284, 9.166475], [1.358991, 11.809126, 1.554722], [1.364064, 11.810323, 4.59429], [1.361234, 11.808557, 7.656458], [1.470872, 3.751273, 1.534426], [1.453389, 3.731628, 4.59429], [1.470914, 3.737023, 7.670763], [1.525241, 3.790245, 10.826207], [4.352386, 3.888917, 1.522618], [4.337313, 3.902423, 4.59429], [4.331389, 3.892491, 7.676422], [-1.220867, 7.923074, 1.490329], [-1.253428, 7.962768, 4.59429], [-1.252288, 7.957701, 7.663897], [-1.263369, 7.877272, 10.761601], [1.282094, 8.06854, 1.50835], [1.307739, 8.093799, 4.59429], [1.2972, 8.088231, 7.659798], [-1.463742, 11.801013, 1.559579], [-1.467453, 11.770828, 4.59429], [-1.468426, 11.785223, 7.653566], [-1.439939, 11.827364, 10.68071], [2.984934, 4.04762, -0.026828], [2.962951, 4.043581, 3.055474], [2.954155, 4.025405, 6.12572], [2.981399, 4.04521, 9.243779], [-0.072767, 7.872926, 3.052877], [-0.065443, 7.886602, 6.12572], [-0.08922, 7.840702, 9.213711], [1.300128, 1.802854, 1.561587], [1.286705, 1.766247, 4.59429], [1.296212, 1.789499, 7.649218], [1.475796, 9.974712, 1.571246], [1.49966, 9.991771, 4.59429], [1.493853, 9.981847, 7.649005], [1.480249, 9.967701, 10.668105], [4.326471, 1.028233, 0.060368], [4.302812, 0.999231, 3.076914], [4.305076, 0.985147, 6.12572], [4.31973, 1.000025, 9.17179], [-1.50168, 10.75854, 3.069301], [-1.495711, 10.758124, 6.12572], [-1.497242, 10.766275, 9.17721], [0.043277, 4.924681, 1.534578], [0.034602, 4.918531, 4.59429], [0.03783, 4.90345, 7.651944], [2.905987, 7.185669, 1.546183], [2.901472, 7.159181, 4.59429], [2.896624, 7.165977, 7.648054], [2.882088, 7.068055, 10.731142], [0.206992, 1.881854, 12.189685], [0.214861, 1.959592, 15.160235], [0.216455, 1.901005, 18.115952], [2.735406, 2.062916, 12.20371], [2.740147, 2.099738, 15.160235], [2.732168, 2.077057, 18.118282], [2.67397, 1.908528, 0.039054], [0.057661, 5.961998, 12.210766], [0.02911, 5.90892, 15.160235], [0.056115, 5.958273, 18.093267], [2.820002, 5.903719, 12.168014], [2.821825, 5.890413, 15.160235], [2.827732, 5.913931, 18.150001], [2.837442, 6.123196, 0.065923], [0.102644, 9.763783, 12.158679], [0.083096, 9.738866, 15.160235], [0.088215, 9.748316, 18.112086], [2.687322, 9.905637, 12.119219], [2.730902, 9.892472, 15.160235], [2.72828, 9.871475, 18.135989], [2.68445, 9.897389, 0.111383], [4.278422, -0.021899, 10.698491], [4.285863, 0.049607, 13.682792], [4.289339, 0.056645, 16.64031], [4.279341, 0.032667, 19.605408], [1.577493, 3.842239, 13.680305], [1.583098, 3.847667, 16.64031], [1.52526, 3.805257, 19.483229], [4.224597, 3.945779, 10.918043], [4.121203, 3.993909, 13.710908], [4.12092, 3.977496, 16.64031], [4.23837, 3.951566, 19.39794], [-1.271011, 7.830069, 13.681826], [-1.268194, 7.814347, 16.64031], [-1.23606, 7.872603, 19.602923], [1.289079, 8.036687, 10.742208], [1.269432, 7.951652, 13.680507], [1.261799, 7.938604, 16.64031], [1.262571, 7.982045, 19.6093], [1.501669, 0.012465, 13.663654], [1.509262, 0.042509, 16.64031], [1.475548, -0.021302, 19.624155], [2.936275, 4.010259, 12.260618], [2.942292, 4.033036, 15.160235], [2.936704, 4.024476, 18.068083], [-0.078426, 7.828089, 12.21807], [-0.099669, 7.778063, 15.160235], [-0.088097, 7.815377, 18.105627], [-0.065082, 7.846978, 0.005754], [1.336061, 1.834545, 10.687745], [1.378264, 1.882712, 13.665967], [1.387064, 1.915685, 16.64031], [1.341333, 1.841701, 19.613937], [1.50429, 9.967332, 13.659762], [1.494576, 9.956505, 16.64031], [1.503931, 9.9713, 19.638372], [4.337553, 1.086592, 12.168803], [4.355614, 1.136865, 15.160235], [4.343362, 1.125367, 18.129288], [-1.47732, 10.772623, 12.17531], [-1.458576, 10.804021, 15.160235], [-1.464191, 10.791469, 18.115322], [-1.479869, 10.766829, 0.049807], [0.005198, 4.867165, 10.748817], [-0.027498, 4.842773, 13.671809], [-0.027605, 4.828384, 16.64031], [0.010243, 4.891555, 19.568378], [2.882323, 6.972059, 13.671787], [2.879034, 6.974926, 16.64031], [2.900862, 7.073988, 19.586981]]}}, "run_times": ["r²SCAN relaxation of a strained layer in the DFT code, 2 runs (20 atoms): 31 to 80 s each on 16 vCPUs (AMD EPYC, Intel Xeon).", "r²SCAN bands and permittivity of a strained layer in the DFT code, 2 runs (20 atoms): 102 to 107 s each on 16 vCPUs (AMD EPYC).", "r²SCAN, HSE06, dielectric-dependent hybrid and spin–orbit levels of a strained layer in the DFT code, 2 runs (20 atoms): 98 to 101 s each on 16 vCPUs (AMD EPYC, Intel Xeon).", "r²SCAN relaxation of the superlattice (140 atoms): 140 s on 16 vCPUs (Intel Xeon)."]}